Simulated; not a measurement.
{"formula": "SrYAuTe3", "space_group": "P2_1/m", "property": "refractive index and optical absorption", "method": {"name": "r²SCAN+rVV10 by independent particles, moved to HSE06's gap, without excitons, local fields, phonons or spin–orbit coupling", "program": "dft", "known_error": "In our tests on 54 crystals with direct gaps over 1.2 eV, it missed the refractive index measured below the gap by 3% on average, while Abbe numbers were about a quarter too high, and absorption near the edge was often only half the measured."}, "notes": ["If p, d or f levels of Au and Te form a band edge, spin–orbit coupling mixes them, which can brighten a weak or forbidden transition, though not one that parity forbids, and can shrink the spread between polarisations.", "Coordinates of k are in the reciprocal axes of the conventional cell.", "The remaining notes are on the crystal's structure and ground state.", "Without spin–orbit coupling, a narrow gap in r²SCAN+rVV10 of a compound of Sb, Te, Hg or Tl can be too wide as well as too narrow.", "With spin–orbit coupling a gap in r²SCAN+rVV10 is usually too narrow, so it needn't be nearer the real one than the gap without."], "caution": "Some of these results are doubtful; see the notes after them.", "values": {"refractive_index_at_long_wavelengths": 2.97, "electronic_permittivity": 8.84, "refractive_index_at_589_nm": 3.44, "refractive_index_at_589_nm_by_polarisation": {"along b": 3.34, "nearly perpendicular to the ab plane": 3.42, "at 6° from a": 3.55}, "birefringence_at_long_wavelengths": 0.096, "birefringence_at_589_nm": 0.213, "abbe_number": null, "onset_of_direct_absorption_at_1_per_μm_eV": 1.1, "onset_above_band_gap_eV": 0.19, "onset_of_direct_absorption_at_10_per_μm_eV": 2.47, "direct_absorption_at_589_nm_per_μm": 3.9, "efficiency_of_an_ideal_solar_cell_0.5_μm_thick_by_direct_absorption_percent": 21.1}, "structure": {"cell": {"a": 8.578, "b": 4.353, "c": 10.217, "beta": 104.07}, "sites": [["Sr", "2e", 0.2099, 0.25, 0.2756], ["Y", "2e", 0.6832, 0.25, 0.1679], ["Au", "2e", 0.0859, 0.25, 0.5896], ["Te", "2e", 0.076, 0.25, 0.8595], ["Te", "2e", 0.5748, 0.25, 0.8529], ["Te", "2e", 0.7264, 0.25, 0.4704]], "relaxed_in": "r²SCAN+rVV10", "starting_structure": "a calculated one from the Alexandria database"}, "ground_state": {"method": "r²SCAN+rVV10", "program": "dft", "energy_above_hull_meV_per_atom": 13, "magnetic_order": "none"}, "notes_on_the_results": {"notes": ["Every transition is moved up by 0.36 eV, which makes the least direct gap 1.06 eV, as in HSE06. The band gap in HSE06 is 0.91 eV, and without phonons nothing is absorbed between the two.", "The transition across r²SCAN+rVV10's least direct gap, at a point near k = (0, 0, 0.32), is weak: its Kane energy 2|p|²/m is 0.18 eV, as a mean over polarisations. The first transition at that point whose mean Kane energy is 1 eV or more lies 1.42 eV higher.", "Some polarisation reaches 1 per μm at 1.06 eV, and at 2.14 eV all of them do, a spread of 1.08 eV. The first polarisation lies along b and the last at 10° from c, 90° apart.", "Up to 8 eV, the mean ε₂, smoothed, has a peak of 12 at 3.5 eV.", "Light of 589 nm lies above the direct gap, so the index there is the real part of a complex one, which we haven't tested and which can change fast with the wavelength. The mean index rises by 0.3968 from 656 to 486 nm, for an Abbe number of 6.2, which doesn't count, since the crystal absorbs at or near those wavelengths.", "Sunlight (AM1.5G) offers 52.1 mA/cm² above the band gap of 0.91 eV, of which a film 500 nm thick on a mirror, with no reflection at its front, absorbs 37.1 by direct transitions. With only the radiative loss of a perfect absorber with that gap, a film's efficiency would be 21.1%.", "Spin–orbit coupling, which is left out, narrows the least direct gap by 0.08 eV, and may move the onsets by as much.", "The onsets share the error of HSE06's gap. In our tests on 27 semiconductors to which it gave under 1 eV, HSE06 missed the measured gap by 0.2 eV on average."]}, "run_times": {"this_property": ["HSE06 single point with band energies (12 atoms, 50 k-points, bands at 4 k-points): 52 s on 16 vCPUs (AMD EPYC).", "r²SCAN+rVV10 single point with independent-particle optics, 2 runs (12 atoms, 96 k-points): 20 s (1 k-point for the optics, 40 empty bands) and 6.3 min (85 empty bands) on 16 vCPUs (AMD EPYC).", "Together these used 2.0 vCPU-hours."]}}